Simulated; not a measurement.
{"formula": "BaPdAl3", "space_group": "Cmcm", "property": "electric field gradients and quadrupole couplings", "method": {"name": "r²SCAN", "program": "our DFT code", "known_error": "In our tests on 74 crystals, 83 quadrupole couplings of various elements lay typically 10% from the measured ones, and within 25% four times in five, though small ones can be far off."}, "notes": ["The gradients are for atoms at rest. Vzz is the tensor's principal value of largest size. A coupling is the size of eQVzz/h, for the isotope's tabulated quadrupole moment Q (Stone, IAEA, INDC(NDS)-0833, 2021). A site's number counts its element's sites in the structure's order.", "The gradient at Pd is what is left of large parts that cancel. In our repeats of gradients over 0.3 × 10²¹ V/m² that passed our other checks, our DFT code's and VASP's sizes differed by over a quarter at 3 of 36 sites of Pd and 12 of 55 of Pt."], "caution": "Some of these results are doubtful; see the notes after them.", "values": {"sites": {"Ba": {"Vzz_1e21_V_per_m2": 3.02, "asymmetry": 0.08, "isotope": "137Ba", "quadrupole_coupling_size_MHz": 17.2, "highest_NQR_line_MHz": 8.63}, "Pd": {"Vzz_1e21_V_per_m2": 5.03, "asymmetry": 0.21, "isotope": "105Pd", "quadrupole_coupling_size_MHz": 80.3, "highest_NQR_line_MHz": 23.9}, "Al1": {"Vzz_1e21_V_per_m2": 0.41, "asymmetry": 0.69, "Vzz_axis": "along a", "isotope": "27Al", "quadrupole_coupling_size_MHz": 1.46, "highest_NQR_line_MHz": 0.405}, "Al2": {"Vzz_1e21_V_per_m2": -0.71, "asymmetry": 0.61, "Vzz_axis": "at 70° to its shortest bond (to Pd)", "isotope": "27Al", "quadrupole_coupling_size_MHz": 2.52, "highest_NQR_line_MHz": 0.711}}}, "structure": {"cell": {"a": 6.551, "b": 10.987, "c": 6.203}, "sites": [["Ba", "4c", 0, 0.2385, 0.25], ["Pd", "4c", 0, 0.8939, 0.25], ["Al", "4c", 0, 0.6518, 0.25], ["Al", "8e", 0.2645, 0, 0]], "relaxed_in": "r²SCAN", "starting_structure": "a guess, made by putting other elements into a known structure and scaling its cell"}, "ground_state": {"method": "r²SCAN", "program": "our DFT code", "energy_above_hull_meV_per_atom": 67, "magnetic_order": "none"}, "notes_on_the_results": {"notes": ["By Löwdin's projections, Al1's p orbital along the axis of Vzz holds 0.71 electrons, and the two across it 0.74 each on average; Al2's p orbital along the axis of Vzz holds 0.72 electrons, and the two across it 0.67 each on average. These counts move charge from anions to cations, so they compare only between sites with like neighbours, and to about 0.03 electron. In our tests an imbalance of under 0.2 electron followed the gradient poorly.", "At Ba and Pd, a coarser mesh of k-points may change the gradient by up to a quarter, or by 0.04 × 10²¹ V/m² where it is small."]}, "run_times": {"this_property": ["Our DFT code, r²SCAN single point with electric field gradients, 2 runs (10 atoms): 12 s (900 k-points) and 18 s (1,792 k-points) on 16 vCPUs (AMD EPYC).", "Our DFT code, r²SCAN single point (10 atoms, 384 k-points): 25 s on 4 vCPUs (AMD EPYC).", "Together these used 9.7 vCPU-minutes."]}}